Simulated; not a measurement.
{"formula": "KIn(TeO3)2", "space_group": "Pnma", "property": "the band gap in the modified Becke–Johnson potential, a semilocal stand-in for a hybrid", "method": {"name": "the mBJ potential, starting from the crystal as relaxed in r²SCAN", "program": "VASP 6.6.1", "run_in": "mBJ", "in_general": "Tran and Blaha's potential (2009) is made for gaps. It is self-consistent on the ground state's structure and magnetic order, without spin–orbit coupling. In our tests against measured gaps, it erred by 0.2 eV without bias for 29 common s–p semiconductors, where r²SCAN was 0.55 too low. mBJ averaged 0.7 too low for wide-gap insulators, 0.4 for empty d shells and 1.3 for copper(I). Open d shells can be far off. VASP gives the potential and its levels, and our own scripts find the band edges.", "caveats": ["The authors of mBJ fitted its two parameters to the measured band gaps of 23 solids, and this crystal may have been among them."]}, "structure": {"cell": {"a": 13.387, "b": 5.852, "c": 8.313}, "sites": [["K", "4c", 0.129, 0.25, 0.0024], ["In", "4c", 0.4064, 0.25, 0.7891], ["Te", "4c", 0.1978, 0.25, 0.5122], ["Te", "4c", 0.4255, 0.25, 0.2137], ["O", "4c", 0.3363, 0.25, 0.5531], ["O", "4c", 0.4878, 0.25, 0.012], ["O", "8d", 0.0051, 0.5078, 0.8064], ["O", "8d", 0.2023, 0.005, 0.3676]], "relaxed_in": "r²SCAN", "starting_structure": "a measured one from the Crystallography Open Database"}, "values": {"band_gap_in_mBJ_in_eV": 3.8, "excess_of_the_least_direct_gap_over_the_band_gap_in_mBJ_in_eV": 0}, "notes_on_the_results": {"notes": ["Band gap in mBJ, by VASP, on the structure that r²SCAN gave: 3.80 eV, direct, at Γ.", "The potential's strength c, which follows from the cell's mean of |∇ρ|/ρ, is 1.40. Becke and Johnson's own potential has c = 1.", "Band gap in r²SCAN itself, by our DFT code in the ground state: 3.35 eV, direct, at Γ."]}, "run_times": {"this_calculation": ["VASP, mBJ ground state and band-edge search (40 atoms, 18 k-points): 57 min on 16 vCPUs (AMD EPYC)."]}}